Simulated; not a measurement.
{"reaction": "[Mn(H₂O)₆]³⁺ + HO₂⁻ ⇌ [Mn(HO₂)(H₂O)₅]²⁺ + H₂O", "what": "Binding of HO₂⁻, to give Mn(III) with 1 × peroxide, at a net charge of +2", "ligand": {"name": "peroxide", "as_a_neutral_molecule": "H₂O₂", "SMILES_without_its_movable_protons,_and_with_its_donors_numbered": "[O-:1][O-:2]"}, "about": "An equilibrium in water at 25 °C and infinite dilution, of the sort that decides what wet etches, cleans and polishes dissolve and keep in solution. A complex here has one central atom, and is given in its lowest form found, with whatever number of bound waters that has. Ions and ligands are crossed to fill series, so many of these species would really precipitate, polymerise or react further, or form too slowly to be seen, and none of that is considered.", "series": ["Binding of HO₂⁻, to give M(III) with 1 × peroxide, at a net charge of +2", "Binding of L, with a charge of −1, to give Mn(III) with 1 × L, at a net charge of +2", "Binding of HO₂⁻, to give Mn(III) with n × peroxide, at a net charge of +3 − n"], "method": {"solvent": "There are two models of the water, both inside a continuum. The fuller one gives each solute 12 explicit outer waters, beyond any that are bound to its centre. The other has no outer waters. The continuum has no hydrogen bonds, and hydrates small or highly charged ions too weakly, so without outer waters a reaction that neutralises charge is often too favourable by many powers of ten.", "structures": "The learned potential OrbMol-v2, with a cheap continuum and corrections from DFT, searched the number of bound waters, the donors, the protons' places, the shape and the conformation. The lowest forms were then relaxed in B3LYP-D4 by PySCF, in C-PCM water with SMD's radii, with def2-SVP on H to F, def2-TZVP on heavier atoms (less the main groups' f functions), and diffuse functions on N, chalcogens and halogens. They were ranked by their free energy in ωB97M-V, the main method, less 8 kJ/mol for each bound water, which is our estimate of its gain from outer waters. The lowest was given outer waters, as were any close second and any likely form with one or two more bound waters, which may last only among outer ones. The lowest of those was then taken, by that method and the potential's vibrations, or by DFT's own where those were in doubt. It's used in every method. The model with no outer waters uses the form from which that cluster was begun, which needn't be its own lowest. Except under its clusters, a species is described below as it is with no outer waters.", "outer_waters": "The learned potential searched about 250 arrangements of the outer waters on that form, and B3LYP-D4 relaxed the whole of the likeliest cluster in which the solute keeps its protons and ligands. Its vibrations are from one-sided differences of DFT's forces, less the potential's estimate of their anharmonic error. A solute X has the chemical potential of X(H₂O)₁₂, less that of (H₂O)₁₂ at a twelfth of the liquid's concentration. One minimum so stands for the liquid's many arrangements. Bound waters may come off as it relaxes, which leaves more than 12 outer ones, and those further ones are subtracted at water's own chemical potential. The solute's conformation isn't searched again among the waters, so it may keep an inner hydrogen bond that they would really open. A free ligand, or an ion with only water's ligands, usually has the mean of two or three independent searches. Any CCSD(T) value with outer waters is ωB97M-V's, plus what CCSD(T) changes in the reaction without them, in which each proton is for this counted as H₃O⁺ less H₂O. There is none if a species has another form among the waters.", "free_energies": "All methods share the terms for nuclear motion: a rigid rotor with B3LYP-D4's unscaled harmonic vibrations, from differences of its forces, with Grimme's free-rotor entropy for modes under about 100 cm⁻¹. Small imaginary wavenumbers, which waters' nearly free turns often give, count as real. The terms include the spin's multiplicity and the symmetry number, which for a complex and its clusters is that of its donors on the nearest ideal polyhedron, halved if it's chiral and its ligand isn't. A linear complex has the whole molecule's, if that is larger. Other forms, conformers and orbital degeneracy aren't counted. Solutes are at 1 mol/L, and water is the pure liquid.", "stand_ins": "So it searched again, with a closed-shell element standing in for the centre, for the forms of [Mn(HO₂)(H₂O)₅]²⁺. DFT relaxed both results with the real element, and the second was taken if it was clearly lower or a new form.", "energies": "Final energies are single points by PySCF, in the def2-TZVPD basis with density fitting, in SMD's continuum of water at 25 °C, with SMD18's radii for Br and I and at least 2 Å for each metal. Elements past Kr have def2's scalar-relativistic core potentials, and there is no other relativity, no spin–orbit coupling and no counterpoise correction. The second continuum is C-PCM, with 1.2 times the van der Waals radii (1.32 Å for H, and at least 2.4 Å for metals) and no surface tensions. The values in a vacuum are on the same structures. There most ions with two or more negative charges don't bind their last electrons, which only the basis holds in. Open shells are unrestricted. Several fillings of the centre's open shell were tried where its levels lie close.", "water": "With outer waters, a water molecule's chemical potential is the step from (H₂O)₁₂ to (H₂O)₁₃, by the means of about 16 searches of each. Without them, it's that of one molecule in the continuum, at 55.34 mol/L.", "properties": "Charges, spins and Wiberg's bond orders are of ωB97M-V's orbitals in SMD, in intrinsic atomic orbitals that are built on the free atoms' Hartree–Fock orbitals. The frontier levels are that calculation's too, where the lowest empty one is often a diffuse state, and the dipole is about the centre of mass.", "tests": "Of 464 species that were searched again with twice the starts, 13 came out over 14 kJ/mol lower with outer waters, which is 2.5 powers of ten in a constant, and 13 as much higher. The largest fall was 25 kJ/mol. Of 925 searches of outer waters on ions that had several, 1 ended over 25 kJ/mol above their middle one, or the lower of two. Such a stray is left out, but wouldn't be noticed in a complex with a ligand, which nearly always has only one. In 189 reactions with no outer waters, ωB97M-V/def2-QZVPPD was 2.9 kJ/mol from the main method on average (4.2% of their free energies' mean size). In 189 reactions with no outer waters, ωB97M-V by Psi4 was 0.9 kJ/mol from the main method on average (1.3% of their free energies' mean size).", "runs": "The runs below include those on rival forms, whose warnings needn't apply to the forms that are used."}, "doubts": ["Some of these results are doubtful; see the notes after them."], "results": [{"model": "with 12 outer waters", "equation": "[Mn(H₂O)₆]³⁺ + HO₂⁻ ⇌ [Mn(HO₂)(H₂O)₅]²⁺ + H₂O", "known_error": "Against 553 binding constants that were measured, or follow from measured constants, ωB97M-V's values with 12 outer waters were 2.5 powers of ten off on average (50% of their mean size), with a mean error of +1.8. The other methods' average misses were: PBE0-D3(BJ) 3.3, r²SCAN-D4 2.9, CCSD(T) 2.5 (on 131). Between like-charged cases that differ only in the ion or the ligand, the 2741 changes were off by 67% of their measured mean size, and 92% of the 1754 of a power of ten or more had the right sign. Within one oxidation state, the 2708 changes were off by 67% of their measured mean size, and 92% of the 1736 of a power of ten or more had the right sign. The check of ωB97M-V, whose marks were 2 powers of ten, 50% and 85%, was missed. For the 172 with a ligand that we class, like this one, as binding by two donors, the mean error was +2.3, with a standard deviation of 1.8. For the 51 with this case's charges, the mean error was +0.3, with a standard deviation of 2.1. For the 4 with this ion, the mean error was −0.1. Too few have this ligand to give an error for those.", "scatter": "Independent searches of one solute's outer waters scatter by about 6 kJ/mol, which here is a standard deviation of about 1.3 in the value.", "log₁₀ K of binding": {"ωB97M-V": 13.9, "PBE0-D3(BJ)": 14.1, "r²SCAN-D4": 13.9}, "agreement": "The 3 methods agree in sign, and span 0.2, or 1% of ωB97M-V's value. They share the structures and the model of the water, whose errors aren't in that spread."}, {"model": "with no outer waters", "equation": "[Mn(H₂O)₆]³⁺ + HO₂⁻ ⇌ [Mn(HO₂)(H₂O)₅]²⁺ + H₂O", "known_error": "Against 553 binding constants that were measured, or follow from measured constants, ωB97M-V's values with no outer waters were 9.3 powers of ten off on average (185% of their mean size), with a mean error of +9.3. The other methods' average misses were: PBE0-D3(BJ) 10.0, r²SCAN-D4 10.1, LC-ωPBE-D3(BJ) 10.4, CCSD(T) 9.1 (on 188). Between like-charged cases that differ only in the ion or the ligand, the 2741 changes were off by 121% of their measured mean size, and 93% of the 1754 of a power of ten or more had the right sign. Within one oxidation state, the 2708 changes were off by 120% of their measured mean size, and 93% of the 1736 of a power of ten or more had the right sign. The check of ωB97M-V, whose marks were 2 powers of ten, 50% and 85%, was missed. For the 172 with a ligand that we class, like this one, as binding by two donors, the mean error was +9.8, with a standard deviation of 4.6. For the 51 with this case's charges, the mean error was +10.5, with a standard deviation of 5.4. For the 4 with this ion, the mean error was +18.1. Too few have this ligand to give an error for those.", "log₁₀ K of binding": {"ωB97M-V": 32.9, "PBE0-D3(BJ)": 34.8, "r²SCAN-D4": 36.7, "LC-ωPBE-D3(BJ)": 33.0}, "agreement": "The 4 methods agree in sign, and span 3.8, or 12% of ωB97M-V's value. They share the structures and the model of the water, whose errors aren't in that spread.", "in_another_continuum": {"ωB97M-V in C-PCM": 46.8}}], "free_energy's_parts_kJ_per_mol": {"ωB97M-V energy in a vacuum": -1576.0, "ωB97M-V SMD solvation": 1386.0, "B3LYP-D4 nuclear motion, with spin and symmetry": 2.3, "total with no outer waters": -187.7, "ωB97M-V change to the model with outer waters": 108.4, "total with 12 outer waters": -79.3}, "species": [{"species": "[Mn(H₂O)₆]³⁺", "spin": "quintet", "spins_tried": ["quintet"], "ωB97M-V_⟨S²⟩": 6.028, "coordination_number": 6, "shape": "octahedral", "bonds_to_the_centre": [{"donor": "H₂O", "B3LYP-D4_lengths_Å": [1.959, 1.96, 1.96, 1.968, 2.158, 2.159], "ωB97M-V_bond_orders": [0.37, 0.37, 0.37, 0.36, 0.2, 0.19]}], "ωB97M-V_charges_e": {"Mn": 1.8, "H₂O, on average": 0.2}, "ωB97M-V_spin_on_the_centre": 3.86, "most_positive_proton": {"on": "O", "ωB97M-V_charge_e": 0.467, "B3LYP-D4_bond_length_Å": 0.977}, "ωB97M-V_levels_eV": {"highest filled": -11.719, "lowest empty": -2.936}, "ωB97M-V_dipole_D": 3.14, "ωB97M-V_SMD_solvation_energy_kJ_per_mol": -1987.3, "B3LYP-D4_zero_point_energy_kJ_per_mol": 394.2, "symmetry_number": 24, "searched": {"relaxations by the learned potential": 264, "constitutions ranked by DFT": 7, "forms that DFT began to relax": 6}, "its_clusters_with_outer_waters": [{"hydrogen_bonds_given_to_the_outer_waters": 12, "hydrogen_bonds_taken_from_them": 2, "ωB97M-V_charge_on_them_e": 1.04, "B3LYP-D4_bonds_to_the_centre_Å": {"H₂O": [1.926, 1.937, 1.943, 1.98, 2.192, 2.28]}, "ωB97M-V_chemical_potential_less_that_with_no_outer_waters_kJ_per_mol": -107.9}, {"hydrogen_bonds_given_to_the_outer_waters": 11, "hydrogen_bonds_taken_from_them": 2, "ωB97M-V_charge_on_them_e": 0.99, "B3LYP-D4_bonds_to_the_centre_Å": {"H₂O": [1.933, 1.938, 1.944, 1.977, 2.217, 2.255]}, "ωB97M-V_chemical_potential_less_that_with_no_outer_waters_kJ_per_mol": -108.4}, {"hydrogen_bonds_given_to_the_outer_waters": 12, "hydrogen_bonds_taken_from_them": 1, "ωB97M-V_charge_on_them_e": 1.03, "B3LYP-D4_bonds_to_the_centre_Å": {"H₂O": [1.927, 1.945, 1.957, 1.99, 2.166, 2.262]}, "ωB97M-V_chemical_potential_less_that_with_no_outer_waters_kJ_per_mol": -102.8}]}, {"species": "HO₂⁻", "spin": "singlet", "the_ligands'_movable_protons_are_on": {"O": 1}, "most_positive_proton": {"on": "O", "ωB97M-V_charge_e": 0.394, "B3LYP-D4_bond_length_Å": 0.971}, "ωB97M-V_most_negative_donor's_charge_e": -0.85, "ωB97M-V_levels_eV": {"highest filled": -8.121, "lowest empty": 1.699}, "ωB97M-V_dipole_D": 3.72, "ωB97M-V_SMD_solvation_energy_kJ_per_mol": -365.7, "B3LYP-D4_zero_point_energy_kJ_per_mol": 34.9, "symmetry_number": 1, "searched": {"relaxations by the learned potential": 88, "constitutions ranked by DFT": 1, "forms that DFT began to relax": 3}, "its_clusters_with_outer_waters": [{"hydrogen_bonds_given_to_the_outer_waters": 1, "hydrogen_bonds_taken_from_them": 5, "ωB97M-V_charge_on_them_e": -0.4, "ωB97M-V_chemical_potential_less_that_with_no_outer_waters_kJ_per_mol": -34.4}, {"hydrogen_bonds_given_to_the_outer_waters": 1, "hydrogen_bonds_taken_from_them": 5, "ωB97M-V_charge_on_them_e": -0.4, "ωB97M-V_chemical_potential_less_that_with_no_outer_waters_kJ_per_mol": -32.3}, {"hydrogen_bonds_given_to_the_outer_waters": 1, "hydrogen_bonds_taken_from_them": 4, "ωB97M-V_charge_on_them_e": -0.36, "ωB97M-V_chemical_potential_less_that_with_no_outer_waters_kJ_per_mol": -36.6}]}, {"species": "[Mn(HO₂)(H₂O)₅]²⁺", "spin": "quintet", "spins_tried": ["quintet"], "ωB97M-V_⟨S²⟩": 6.217, "coordination_number": 6, "shape": "octahedral", "opposite_each_other": ["H₂O and H₂O", "H₂O and H₂O", "H₂O and O of HO₂"], "bonds_to_the_centre": [{"donor": "O of HO₂", "B3LYP-D4_lengths_Å": [1.846], "ωB97M-V_bond_orders": [0.69]}, {"donor": "H₂O", "B3LYP-D4_lengths_Å": [2.042, 2.102, 2.123, 2.146, 2.146], "ωB97M-V_bond_orders": [0.23, 0.22, 0.2, 0.19, 0.19]}], "ωB97M-V_charges_e": {"Mn": 1.67, "HO₂": -0.31, "H₂O, on average": 0.13}, "ωB97M-V_spin_on_the_centre": 4.14, "the_ligands'_movable_protons_are_on": {"O": 1}, "most_positive_proton": {"on": "O", "ωB97M-V_charge_e": 0.45, "B3LYP-D4_bond_length_Å": 0.974}, "ωB97M-V_levels_eV": {"highest filled": -10.612, "lowest empty": -1.88}, "ωB97M-V_dipole_D": 9.75, "ωB97M-V_SMD_solvation_energy_kJ_per_mol": -936.1, "B3LYP-D4_zero_point_energy_kJ_per_mol": 367.2, "symmetry_number": 4, "searched": {"relaxations by the learned potential": 264, "constitutions ranked by DFT": 20, "forms that DFT began to relax": 13}, "B3LYP-D4_harmonic_wavenumbers_cm⁻¹": "16 58 77 91 98 109 131 140 154 157 159 167 172 180 192 195 233 324 333 344 374 384 408 420 428 434 450 521 591 596 602 627 686 943 1390 1566 1570 1575 1579 1583 3658 3716 3719 3734 3736 3737 3795 3798 3811 3812 3812", "B3LYP-D4_atoms_Å": "Mn 0.000 0.000 0.000; O -0.755 0.947 1.394; O -0.226 0.609 2.640; O 0.034 1.791 -1.139; O 0.757 -0.976 -1.626; O 2.010 0.417 0.623; O -1.923 -0.453 -0.839; O -0.052 -1.796 1.091; H 0.522 1.228 2.759; H 0.223 2.609 -0.650; H 0.611 1.800 -1.921; H 0.225 -1.707 -1.988; H 1.672 -1.301 -1.561; H 2.586 0.849 -0.030; H 2.521 -0.329 0.979; H -2.301 0.232 -1.416; H -2.618 -0.667 -0.194; H 0.035 -1.684 2.055; H 0.577 -2.492 0.835", "its_clusters_with_outer_waters": [{"hydrogen_bonds_given_to_the_outer_waters": 11, "hydrogen_bonds_taken_from_them": 2, "ωB97M-V_charge_on_them_e": 0.79, "B3LYP-D4_bonds_to_the_centre_Å": {"O of HO₂": [1.85], "H₂O": [2.049, 2.105, 2.109, 2.123, 2.194]}, "ωB97M-V_chemical_potential_less_that_with_no_outer_waters_kJ_per_mol": -41.5}], "the_first_cluster's_B3LYP-D4_atoms_Å": "Mn 0.000 0.000 0.000; O -0.719 1.041 1.350; O -0.054 0.916 2.578; O -0.148 1.788 -1.263; O 0.658 -1.041 -1.638; O 2.001 0.497 0.421; O -1.958 -0.586 -0.520; O 0.094 -1.723 1.236; H 0.554 1.720 2.587; H 0.303 2.556 -0.824; H 0.352 1.651 -2.102; H -0.080 -1.484 -2.143; H 1.340 -1.753 -1.457; H 2.461 1.092 -0.222; H 2.625 -0.257 0.585; H -2.709 0.070 -0.451; H -2.041 -1.063 -1.376; H 0.790 -1.756 1.946; H 0.095 -2.613 0.806; O 3.180 2.167 -1.388; H 4.139 2.172 -1.525; H 2.774 1.819 -2.216; O 2.070 -1.910 3.066; H 2.780 -1.811 2.389; H 2.130 -1.113 3.615; O 0.201 -4.198 0.070; H -0.499 -4.433 -0.587; H 0.256 -4.946 0.684; O 1.354 3.740 -0.138; H 2.151 3.384 -0.599; H 1.262 4.662 -0.422; O -1.703 -4.685 -1.859; H -2.582 -4.927 -1.523; H -1.468 -5.393 -2.481; O 1.557 1.034 -3.269; H 1.467 0.992 -4.233; H 1.371 0.134 -2.926; O 2.334 -3.024 -1.071; H 1.643 -3.616 -0.675; H 2.740 -3.519 -1.799; O -1.515 -2.104 -2.739; H -1.767 -1.984 -3.667; H -1.632 -3.063 -2.529; O -3.906 1.215 -0.295; H -4.749 0.946 -0.690; H -3.550 1.924 -0.888; O 1.415 3.119 2.532; H 1.446 3.390 1.581; H 2.340 2.973 2.784; O 3.636 -1.615 0.841; H 3.309 -2.222 0.131; H 4.594 -1.535 0.724; O -2.582 3.026 -1.834; H -1.710 2.584 -1.708; H -2.767 2.956 -2.783"}], "notes_on_the_results": {"doubts": ["[Mn(HO₂)(H₂O)₅]²⁺: Its ⟨S²⟩ is 6.22 in ωB97M-V, against a pure state's 6.", "[Mn(HO₂)(H₂O)₅]²⁺: In a cluster with outer waters: Its ⟨S²⟩ is 6.19 in ωB97M-V, against a pure state's 6."]}, "run_times": ["a search by a learned potential (OrbMol-v2, with a cheap continuum), with single points by B3LYP-D4 in C-PCM water in PySCF, 3 runs (3 to 22 atoms): 18 to 271 s each on 8 vCPUs (AMD EPYC).", "relaxation of the likeliest forms by B3LYP-D4 in C-PCM water, in PySCF, 3 runs (19 to 22 atoms): 941 to 1,733 s each on 8 vCPUs (AMD EPYC, Intel Xeon).", "a search by a learned potential (OrbMol-v2, with a cheap continuum), with single points and forces by B3LYP-D4 in C-PCM water in PySCF, 2 runs (19 to 22 atoms): 179 to 298 s each on 8 vCPUs (Intel Xeon).", "relaxation of the likeliest forms by B3LYP-D4 in C-PCM water, in PySCF, 2 runs (3 atoms): 17 to 31 s each on 4 vCPUs (AMD EPYC).", "vibrations by B3LYP-D4 in C-PCM water, in PySCF, 2 runs (3 atoms): 5 to 7 s each on 4 vCPUs (AMD EPYC).", "def2-TZVPD single points in PySCF, in four functionals in SMD water, and in ωB97M-V also in C-PCM and a vacuum, 8 runs (3 to 19 atoms): 11 to 989 s each on 4 vCPUs (AMD EPYC, Intel Xeon).", "vibrations by B3LYP-D4 in C-PCM water, in PySCF, 2 runs (19 atoms): 348 to 482 s each on 16 vCPUs (AMD EPYC, Intel Xeon).", "a search of outer waters by a learned potential (OrbMol-v2, with a cheap continuum), 7 runs (39 to 55 atoms): 526 to 1,301 s each on 32 vCPUs (AMD EPYC, Intel Xeon).", "relaxation with outer waters by B3LYP-D4 in C-PCM water, in PySCF, 7 runs (39 to 55 atoms): 289 to 2,407 s each on 16 vCPUs (AMD EPYC, Intel Xeon).", "vibrations with outer waters by B3LYP-D4 in C-PCM water, in PySCF, 15 runs (39 to 55 atoms): 663 to 2,603 s each on 32 vCPUs (AMD EPYC, Intel Xeon).", "def2-TZVPD single points in PySCF, in three functionals in SMD water, 4 runs (55 atoms): 1,295 to 2,460 s each on 16 vCPUs (AMD EPYC).", "def2-TZVPD single points in PySCF, in three functionals in SMD water, 3 runs (39 atoms): 1,070 to 1,214 s each on 8 vCPUs (AMD EPYC).", "a search by a learned potential (OrbMol-v2, with a cheap continuum and a closed-shell stand-in for the centre), with single points and forces by B3LYP-D4 in C-PCM water in PySCF (19 atoms): 340 s on 8 vCPUs (Intel Xeon)."]}